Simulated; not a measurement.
{"formula": "C9H6Cu3O9", "space_group": "P2_1/m", "property": "effective masses", "method": {"name": "r²SCAN+rVV10 without spin–orbit coupling or phonons, as the bare bands' conductivity masses, averaged over each edge's carriers at 300 K", "program": "The DFT code and BoltzTraP2 26.3.1"}, "notes": ["A carrier's mass is the harmonic mean over directions.", "The distance to the next band is the least at one k-point, among the states within 0.1 eV of the edge.", "A density-of-states mass is that of one band with both spins which would hold as many carriers.", "The moments are held in their order, which a real crystal may have lost at 300 K. Another order, even of nearly the same energy, can halve or double a heavy mass.", "Coordinates of k are in the reciprocal axes of the conventional cell.", "The remaining notes are on the crystal's structure and ground state.", "r²SCAN binds monovalent Cu in oxides too weakly against divalent Cu and the metal, by about 0.1 eV for each Cu atom in our test against measurement. So it makes Cu₂O unstable against CuO and Cu, though the real one is stable.", "Without a U, the gap in r²SCAN+rVV10 of a compound with moments on an open d shell can be several times too narrow.", "r²SCAN+rVV10 can choose the wrong magnetic order, or give one to a crystal that really has none."], "caution": "Some of these results are doubtful; see the notes after them.", "values": {"electron_mass_mₑ": 7.1, "electron_masses_by_direction_mₑ": {"along b": 3.9, "at 24° from the normal to the bc plane": 8.5, "at 7° from [10−1]": 19}, "electron_density_of_states_mass_mₑ": 6.0, "effective_density_of_conduction_states_at_300_K_per_cm3": 3.7e+20, "conduction_bottom_at": "zone-boundary point k = (0.5, 0, −0.5)", "distance_to_the_next_conduction_band_of_its_spin_eV": 0.0, "distance_to_the_conduction_bottom_of_the_other_spin_eV": 0.99, "hole_mass_mₑ": 5.5, "hole_masses_by_direction_mₑ": {"along b": 2.5, "at 8° from the normal to the bc plane": 9.5, "at 8° from c": 23}, "hole_density_of_states_mass_mₑ": 3.5, "effective_density_of_valence_states_at_300_K_per_cm3": 1.6e+20, "valence_top_at": "zone-boundary point k = (0.5, 0, −0.5)", "distance_to_the_next_valence_band_of_its_spin_eV": 0.0, "distance_to_the_valence_top_of_the_other_spin_eV": 0.08}, "structure": {"cell": {"a": 3.539, "b": 14.009, "c": 10.792, "beta": 96.25}, "sites": [["Cu", "2a", 0, 0, 0], ["Cu", "4f", 0.4307, 0.1304, 0.2255], ["H", "2e", 0.3064, 0.25, 0.0618], ["H", "2e", 0.6587, 0.25, 0.8643], ["H", "4f", 0.1309, 0.6536, 0.9242], ["H", "4f", 0.1501, 0.0968, 0.5452], ["C", "2e", 0.118, 0.25, 0.5342], ["C", "2e", 0.5068, 0.25, 0.7717], ["C", "2e", 0.882, 0.25, 0.4107], ["C", "4f", 0.223, 0.1637, 0.5922], ["C", "4f", 0.4183, 0.1637, 0.7115], ["C", "4f", 0.4599, 0.572, 0.226], ["O", "2e", 0.4833, 0.25, 0.1365], ["O", "4f", -0.0161, 0.0981, 0.118], ["O", "4f", 0.2087, 0.6692, 0.6354], ["O", "4f", 0.3648, 0.5764, 0.1086], ["O", "4f", 0.4622, 0.0012, 0.293]], "relaxed_in": "r²SCAN+rVV10", "starting_structure": "a measured one from the Crystallography Open Database"}, "ground_state": {"method": "r²SCAN+rVV10", "program": "dft", "energy_above_hull_meV_per_atom": 160, "magnetic_order": "ferromagnetic", "kind_of_order_is_decided_in_this_method": false}, "notes_on_the_results": {"notes": ["The gap of these bands, 1.60 eV, is well under HSE06's, 3.88, but HSE06 can overstate the gaps of such compounds, so either may be the nearer.", "The remaining notes are on the crystal's structure and ground state.", "The magnetic order is undecided, since the lowest states are too close to rank with confidence."], "on_the_method": {"known_error": "We have no test on magnets or on bands as narrow as its electrons' and holes', whose masses depend strongly on the functional, and whose real carriers often hop as small polarons."}}, "run_times": {"this_property": ["r²SCAN+rVV10 single point with band energies, 7 runs (54 atoms, 108 k-points, spin-polarised): from 83 s (bands at 40 k-points) to 2.4 min (bands at 160 k-points) on 16 vCPUs (AMD EPYC), summing to 14 min.", "BoltzTraP2, band interpolation and Boltzmann transport (54 atoms, 16 bands, 498 irreducible k-points): 4 s on 4 vCPUs (Intel Xeon).", "Together these used 3.7 vCPU-hours."]}}